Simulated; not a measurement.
{"formula": "SrAlSi5O2N7", "space_group": "P1", "property": "Seebeck coefficient against doping and temperature", "of": {"carriers": "electrons"}, "method": {"name": "Boltzmann equation at a constant relaxation time, on HSE06's bands with spin–orbit coupling, as our own script fitted them to its levels and r²SCAN's", "program": "The DFT code and BoltzTraP2 26.3.1", "known_error": "In our only tests with gaps over 1 eV in r²SCAN, on three oxides and TiCoSb, whose gaps reach 2.2 eV, it fell short of all 14 measured coefficients, typically by a third."}, "notes": ["BoltzTraP2 interpolated the bands from 293 k-points that symmetry leaves distinct, and misses further points near the edges by about 1 meV.", "Each mass is that of one parabolic band with as many electrons and the same conductivity or Seebeck coefficient.", "The values without an axis are for grains of all orientations side by side. In so low a symmetry the axes are the conductivity's principal ones, which are found anew at each doping and temperature.", "While one sign of carrier conducts, the coefficient depends on how the relaxation time changes with energy, and not on its length. The second set of values has scattering in proportion to the density of states, which in doped crystals missed measurements by more, nearly always falling short, and sometimes had the wrong sign.", "The highest power factor is sought among the dopings of 10¹⁷ to 10²¹ per cm³ that give the coefficient the carriers' own sign, and leave the Fermi level within 0.5 eV of the gap.", "Doping only moves the Fermi level in the static crystal's bands, which is crude at 10²¹ per cm³. Phonon drag and polarons are left out, and whether the crystal can be so doped or so heated isn't calculated.", "The remaining notes are on the crystal's structure and ground state.", "The gap in r²SCAN is typically 20 to 30% too narrow, by our tests."], "caution": "Some of these results are doubtful; see the notes after them.", "structure": {"cell": {"a": 4.897, "b": 6.782, "c": 6.814, "alpha": 74.94, "beta": 69.41, "gamma": 68.91}, "sites": [["Sr", "1a", 0, 0, 0], ["Al", "1a", 0.5637, 0.4952, 0.1316], ["Si", "1a", 0.065, 0.2982, 0.3182], ["Si", "1a", 0.2277, 0.8231, 0.4648], ["Si", "1a", 0.2449, 0.4329, 0.8385], ["Si", "1a", 0.5581, 0.1079, 0.518], ["Si", "1a", 0.7322, 0.624, 0.6439], ["O", "1a", 0.3531, 0.7394, 0.2334], ["O", "1a", 0.8157, 0.4651, 0.4758], ["N", "1a", 0.0548, 0.651, 0.6694], ["N", "1a", 0.3768, 0.193, 0.754], ["N", "1a", 0.4328, 0.2638, 0.3018], ["N", "1a", 0.5072, 0.5268, 0.8728], ["N", "1a", 0.5132, 0.8595, 0.5328], ["N", "1a", 0.958, 0.0652, 0.4276], ["N", "1a", 0.9814, 0.4039, 0.0828]], "relaxed_in": "r²SCAN", "starting_structure": "a calculated one from the Materials Project"}, "values": {"net_doping_per_cm3": [1e+18, 1e+19, 1e+20, 1e+21], "seebeck_coefficient_microvolt_per_K": {"300 K": [-395, -205, -64, null], "600 K": [-485, -290, -118, null], "900 K": [-539, -342, -160, null]}, "seebeck_coefficient_with_scattering_by_density_of_states_microvolt_per_K": {"300 K": [-345, -162, -40, null], "600 K": [-435, -242, -80, null], "900 K": [-487, -291, -114, null]}, "seebeck_coefficient_by_axis_microvolt_per_K": {"best conducting": {"300 K": [-395, -205, -65, null], "600 K": [-486, -290, -118, null], "900 K": [-539, -343, -160, null]}, "second": {"300 K": [-395, -205, -65, null], "600 K": [-485, -290, -118, null], "900 K": [-539, -342, -160, null]}, "third": {"300 K": [-394, -204, -64, null], "600 K": [-485, -290, -118, null], "900 K": [-539, -342, -160, null]}}, "conductivity_over_relaxation_time_1e18_per_ohm_m_s": {"300 K": [0.06, 0.59, 5.6, null], "600 K": [0.057, 0.57, 5.5, null], "900 K": [0.055, 0.55, 5.3, null]}, "conductivity_over_relaxation_time_by_axis_1e18_per_ohm_m_s": {"best conducting": {"300 K": [0.066, 0.65, 6.2, null], "600 K": [0.063, 0.63, 6.0, null], "900 K": [0.061, 0.61, 5.9, null]}, "second": {"300 K": [0.061, 0.6, 5.7, null], "600 K": [0.059, 0.58, 5.6, null], "900 K": [0.057, 0.56, 5.4, null]}, "third": {"300 K": [0.052, 0.52, 4.9, null], "600 K": [0.05, 0.5, 4.8, null], "900 K": [0.048, 0.48, 4.6, null]}}, "fermi_level_above_the_conduction_band_bottom_eV": {"300 K": [-0.05, 0.02, 0.16, null], "600 K": [-0.16, -0.04, 0.15, null], "900 K": [-0.29, -0.11, 0.12, null]}, "conductivity_mass_in_electron_masses": {"300 K": [0.47, 0.48, 0.5, null], "600 K": [0.49, 0.49, 0.52, null], "900 K": [0.51, 0.51, 0.53, null]}, "seebeck_mass_in_electron_masses": {"300 K": [0.46, 0.46, 0.47, null], "600 K": [0.47, 0.47, 0.48, null], "900 K": [0.47, 0.48, 0.48, null]}, "highest_power_factor_over_relaxation_time_1e10_W_per_m_K2_s": {"300 K": 2.8, "600 K": 7.7, "900 K": 14}, "doping_at_that_power_factor_per_cm3": {"300 K": 3e+19, "600 K": 8e+19, "900 K": 1e+20}, "seebeck_coefficient_at_that_power_factor_microvolt_per_K": {"300 K": -131, "600 K": -135, "900 K": -139}, "gap_of_these_bands_eV": 4.75}, "ground_state": {"method": "r²SCAN", "program": "dft", "energy_above_hull_meV_per_atom": 21, "magnetic_order": "none"}, "notes_on_the_results": {"notes": ["The bands are r²SCAN's, corrected by a fit to HSE06's own levels at 50 k-points. Near the edges the fit misses a point that is left out of it by about 3 meV, on average.", "The bands have a gap of 4.75 eV, against a gap of 3.97 eV in r²SCAN with spin–orbit coupling.", "Within 0.3 eV of their bottom, the conduction bands have minima at Γ (one valley).", "A null Seebeck coefficient at one doping is where the Fermi level would lie over 0.5 eV beyond the gap, which wasn't calculated."]}, "run_times": {"this_property": ["r²SCAN+SOC single point with band energies, 5 runs (16 atoms, 60 k-points): from 22 s (bands at 32 k-points) to 64 s (bands at 90 k-points) on 16 vCPUs, summing to 3.4 min.", "Gaussian-process model of a hybrid's correction to the bands, 3 runs: 2 to 3 s each on 4 vCPUs (Intel Xeon), summing to 7 s.", "HSE06+SOC single point with band energies, 2 runs (16 atoms, 36 k-points, light settings): 96 s (bands at 13 k-points) and 2.0 min (bands at 18 k-points) on 16 vCPUs (AMD EPYC).", "BoltzTraP2, band interpolation and Boltzmann transport (16 atoms, 10 bands, 293 irreducible k-points): 8 s on 4 vCPUs (Intel Xeon).", "BoltzTraP2, band interpolation and search for valleys (16 atoms, 10 bands, 293 irreducible k-points): 4 s on 4 vCPUs (Intel Xeon).", "Together these used 1.9 vCPU-hours."]}}